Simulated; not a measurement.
{"formula": "Sr4SnS5", "space_group": "I4", "property": "Seebeck coefficient against doping and temperature", "of": {"carriers": "electrons"}, "method": {"name": "Boltzmann equation at a constant relaxation time, on HSE06's bands with spin–orbit coupling, as our own script fitted them to its levels and r²SCAN's", "program": "The DFT code and BoltzTraP2 26.3.1", "known_error": "In our only tests with gaps over 1 eV in r²SCAN, on three oxides and TiCoSb, whose gaps reach 2.2 eV, it fell short of all 14 measured coefficients, typically by a third."}, "notes": ["BoltzTraP2 interpolated the bands from 384 k-points that symmetry leaves distinct, and misses further points near the edges by about 1 meV.", "Each mass is that of one parabolic band with as many electrons and the same conductivity or Seebeck coefficient.", "The values without an axis are for grains of all orientations side by side.", "While one sign of carrier conducts, the coefficient depends on how the relaxation time changes with energy, and not on its length. The second set of values has scattering in proportion to the density of states, which in doped crystals missed measurements by more, nearly always falling short, and sometimes had the wrong sign.", "Doping only moves the Fermi level in the static crystal's bands, which is crude at 10²¹ per cm³. Phonon drag and polarons are left out, and whether the crystal can be so doped or so heated isn't calculated.", "The remaining notes are on the crystal's structure and ground state.", "The gap in r²SCAN+rVV10 is typically 20 to 30% too narrow, by our tests."], "structure": {"cell": {"a": 9.461, "c": 6.015}, "sites": [["Sr", "8c", 0.1014, 0.2993, 0], ["Sn", "2a", 0, 0, 0.4887], ["S", "2a", 0, 0, 0.0578], ["S", "8c", 0.0999, 0.3, 0.4983]], "relaxed_in": "r²SCAN+rVV10", "starting_structure": "a calculated one from the Alexandria database"}, "values": {"net_doping_per_cm3": [1e+18, 1e+19, 1e+20, 1e+21], "seebeck_coefficient_microvolt_per_K": {"300 K": [-493, -301, -139, -69], "600 K": [-631, -434, -252, -104], "900 K": [-699, -501, -308, -127]}, "seebeck_coefficient_with_scattering_by_density_of_states_microvolt_per_K": {"300 K": [-396, -213, -85, -54], "600 K": [-526, -331, -158, -77], "900 K": [-606, -409, -224, -97]}, "seebeck_coefficient_by_axis_microvolt_per_K": {"a": {"300 K": [-480, -288, -128, -39], "600 K": [-593, -396, -212, -75], "900 K": [-657, -459, -267, -107]}, "c": {"300 K": [-531, -335, -165, -87], "600 K": [-691, -494, -307, -121], "900 K": [-742, -543, -346, -139]}}, "conductivity_over_relaxation_time_1e18_per_ohm_m_s": {"300 K": [0.063, 0.63, 6.2, 66], "600 K": [0.063, 0.63, 6.3, 64], "900 K": [0.062, 0.62, 6.2, 61]}, "conductivity_over_relaxation_time_by_axis_1e18_per_ohm_m_s": {"a": {"300 K": [0.071, 0.69, 6.4, 37], "600 K": [0.058, 0.58, 5.4, 35], "900 K": [0.048, 0.47, 4.5, 33]}, "c": {"300 K": [0.049, 0.5, 5.8, 120], "600 K": [0.073, 0.73, 8.1, 120], "900 K": [0.092, 0.93, 9.7, 120]}}, "fermi_level_above_the_conduction_band_bottom_eV": {"300 K": [-0.07, -0.01, 0.08, 0.25], "600 K": [-0.22, -0.1, 0.04, 0.24], "900 K": [-0.39, -0.21, -0.02, 0.23]}, "conductivity_mass_in_electron_masses": {"300 K": [0.45, 0.45, 0.45, 0.43], "600 K": [0.45, 0.45, 0.45, 0.44], "900 K": [0.45, 0.45, 0.45, 0.46]}, "seebeck_mass_in_electron_masses": {"300 K": [0.99, 1.0, 1.2, 2.4], "600 K": [1.4, 1.5, 1.6, 1.9], "900 K": [1.6, 1.6, 1.7, 1.6]}, "highest_power_factor_over_relaxation_time_1e10_W_per_m_K2_s": {"300 K": 37, "600 K": 75, "900 K": 100}, "doping_at_that_power_factor_per_cm3": {"300 K": 7e+20, "600 K": 7e+20, "900 K": 7e+20}, "seebeck_coefficient_at_that_power_factor_microvolt_per_K": {"300 K": -87, "600 K": -134, "900 K": -161}, "with_a_coefficient_of_at_least_100_microvolt_per_K": {"highest_power_factor_over_relaxation_time_1e10_W_per_m_K2_s": {"300 K": 31}, "doping_at_that_power_factor_per_cm3": {"300 K": 5e+20}, "seebeck_coefficient_at_that_power_factor_microvolt_per_K": {"300 K": -100}}, "gap_of_these_bands_eV": 2.56}, "ground_state": {"method": "r²SCAN+rVV10", "program": "dft", "energy_above_hull_meV_per_atom": 24, "magnetic_order": "none"}, "notes_on_the_results": {"notes": ["The bands are r²SCAN's, corrected by a fit to HSE06's own levels at 36 k-points. Near the edges the fit misses a point that is left out of it by about 1 meV, on average.", "The bands have a gap of 2.56 eV, against a gap of 2.18 eV in r²SCAN with spin–orbit coupling.", "Within 0.3 eV of their bottom, the conduction bands have minima at the zone-boundary point k = (1, 0, 0) (one valley), at the zone-boundary point k = (0.5, 0.5, 0) (2 valleys, 0.03 eV higher) and at the zone-boundary point k = (0.5, 0, 0.5) (one valley, 0.21 eV higher). Here k is in the reciprocal axes of the conventional cell. Valleys with a barrier of under 15 meV between them count as one.", "The highest power factor is sought among the dopings of 10¹⁷ to 10²¹ per cm³ that give the coefficient the carriers' own sign, and leave the Fermi level within 0.5 eV of the gap. At 300 K its coefficient is under 100 μV/K in size, so the carriers' own conduction of heat would leave a poor thermoelectric."]}, "run_times": {"this_property": ["r²SCAN single point, 2 runs (10 atoms): 9 s (32 k-points) and 15 s (160 k-points) on 4 vCPUs (AMD EPYC).", "r²SCAN single point with band energies, 2 runs (10 atoms, 32 k-points): 16 s (bands at 46 k-points) and 20 s (bands at 39 k-points) on 4 vCPUs (AMD EPYC).", "r²SCAN+SOC single point with band energies, 5 runs (10 atoms, 32 k-points): from 10 s (bands at 6 k-points) to 50 s (bands at 146 k-points) on 16 vCPUs (AMD EPYC), summing to 2.6 min.", "Gaussian-process model of a hybrid's correction to the bands, 3 runs: 2 s each on 4 vCPUs (Intel Xeon), summing to 6 s.", "HSE06+SOC single point with band energies, 2 runs (10 atoms, 3×3×3 k-mesh, light settings): 95 s (bands at 18 k-points) and 1.9 min (bands at 12 k-points) on 16 vCPUs (AMD EPYC).", "BoltzTraP2, band interpolation and Boltzmann transport (10 atoms, 10 bands, 384 irreducible k-points): 4 s on 4 vCPUs (Intel Xeon).", "BoltzTraP2, band interpolation and search for valleys (10 atoms, 10 bands, 384 irreducible k-points): 3 s on 4 vCPUs (Intel Xeon).", "Together these used 1.7 vCPU-hours."]}}